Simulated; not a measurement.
{"formula": "Sr3Mg2In", "space_group": "P-3m1", "property": "electric field gradients and quadrupole couplings", "method": {"name": "r²SCAN", "program": "dft", "known_error": "In our tests on 74 crystals, 83 quadrupole couplings of various elements lay typically 10% from the measured ones, and within 25% four times in five, though small ones can be far off."}, "notes": ["The gradients are for atoms at rest. Vzz is the tensor's principal value of largest size. A coupling is the size of eQVzz/h, for the isotope's tabulated quadrupole moment Q (Stone, IAEA, INDC(NDS)-0833, 2021). A site's number counts its element's sites in the structure's order.", "Spin–orbit coupling is left out, which can move the gradients at and beside In. In our tests it moved some heavy elements' by next to nothing, and Bi's in Bi₂Se₃ by over half."], "caution": "Some of these results are doubtful; see the notes after them.", "values": {"sites": {"Sr1": {"Vzz_1e21_V_per_m2": 1.16, "asymmetry": 0.0, "isotope": "87Sr", "quadrupole_coupling_size_MHz": 8.54, "highest_NQR_line_MHz": 1.42}, "Sr2": {"Vzz_1e21_V_per_m2": null}, "Sr3": {"Vzz_1e21_V_per_m2": -1.95, "asymmetry": 0.0, "isotope": "87Sr", "quadrupole_coupling_size_MHz": 14.4, "highest_NQR_line_MHz": 2.4}, "Mg1": {"Vzz_1e21_V_per_m2": 0.03}, "Mg2": {"Vzz_1e21_V_per_m2": -0.47, "asymmetry": 0.0, "isotope": "25Mg", "quadrupole_coupling_size_MHz": 2.25, "highest_NQR_line_MHz": 0.674}, "Mg3": {"Vzz_1e21_V_per_m2": -0.08, "asymmetry": 0.0, "isotope": "25Mg", "quadrupole_coupling_size_MHz": 0.406, "highest_NQR_line_MHz": 0.122}, "In": {"Vzz_1e21_V_per_m2": 0.11, "asymmetry": 0.0, "Vzz_axis": "along c (towards a neighbouring Sr)", "isotope": "115In", "quadrupole_coupling_size_MHz": 2.06, "highest_NQR_line_MHz": 0.344}}}, "structure": {"cell": {"a": 5.836, "c": 14.35}, "sites": [["Sr", "2c", 0, 0, 0.2441], ["Sr", "2d", "1/3", "2/3", 0.0829], ["Sr", "2d", "1/3", "2/3", 0.5893], ["Mg", "1a", 0, 0, 0], ["Mg", "1b", 0, 0, 0.5], ["Mg", "2d", "1/3", "2/3", 0.3356], ["In", "2d", "1/3", "2/3", 0.8341]], "relaxed_in": "r²SCAN", "starting_structure": "a calculated one from the Alexandria database"}, "ground_state": {"method": "r²SCAN", "program": "dft", "energy_above_hull_meV_per_atom": 46, "magnetic_order": "none"}, "notes_on_the_results": {"notes": ["In 10²¹ V/m², Vzz comes out as −0.19 (asymmetry 0.00) at Sr2. That isn't given as a value, since it changes much with the k-points.", "At In, a coarser mesh of k-points changes the gradient by 7%.", "By Löwdin's projections, In's p orbital along the axis of Vzz holds 0.90 electrons, and the two across it 0.90 each on average. These counts move charge from anions to cations, so they compare only between sites with like neighbours, and to about 0.03 electron. In our tests an imbalance of under 0.2 electron followed the gradient poorly.", "At Sr1, Sr3, Mg1, Mg2 and Mg3, a coarser mesh of k-points may change the gradient by up to a quarter, or by 0.04 × 10²¹ V/m² where it is small.", "At Mg1 the asymmetry comes out as 0.00, and 25Mg's coupling and highest NQR line as 0.136 and 0.041 MHz. Only Vzz is given as a value, and it shows only that the gradient is near zero, since in a metal so small a one may be mostly the k-mesh's noise."]}, "run_times": {"this_property": ["r²SCAN single point with electric field gradients (12 atoms, 605 k-points): 14 s on 16 vCPUs (AMD EPYC).", "r²SCAN single point with electric field gradients (12 atoms, 243 k-points): 22 s on 4 vCPUs (AMD EPYC).", "r²SCAN single point (12 atoms, 243 k-points): 30 s on 4 vCPUs (AMD EPYC).", "Together these used 7.2 vCPU-minutes."]}}